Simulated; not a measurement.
{"material": "amorphous Al₁O₁.₂₉N₀.₁₄ on InP", "family": "amorphous insulators on silicon, germanium and other cubic channels", "design": {"channel": "InP", "host": "Al", "guest": null, "share": 0.1, "nitrogen": 0.1}, "what": "one periodic stack of amorphous Al₁O₁.₂₉N₀.₁₄ and InP(001), with two interfaces", "formula": "Al72In48N12O102P40", "method": "A stack is periodic, with two abrupt interfaces on InP(001), and has no native oxide, interlayer, hydrogen or fixed charge. Both of the channel's faces end in In. The insulator has just enough extra anions to take the electrons of the faces' cut bonds. The insulator was melted and quenched between the faces by the learned potential PET-MAD, with every mass set to 25 u, under restraints that keep the channel whole, its back bonds free of anions, the anions apart and the film unpolarised. Then r²SCAN relaxed it for up to about eight steps at one k-point, with the channel's inner planes held, and lined up the two sides by the potentials at their atoms. The insulator's edges are medians over 6 cells of the glass alone, which PET-MAD quenched and r²SCAN relaxed. They are from PBE0 with 1/ε∞ of exact exchange, in one snapshot of PET-MAD's zero-point and 300 K vibrations. The channel's edges are HSE06's at r²SCAN's lattice, with the valence edge raised as spin–orbit coupling raises r²SCAN's. The code is our DFT code, but for the channel's lattice and spin–orbit shift and the glass's ε∞, which are VASP's.", "check_against_measurements": {"summary": "This method failed its check, against internal photoemission from one group on 12 channels and photoemission from seven groups on silicon. Between channels, a change in the insulator's conduction edge over the channel's valence edge was 0.68 eV off (root mean square), where 0.5 was allowed and predicting no change gives 0.70. A change of insulator was 0.69 eV off for electrons, against 0.64, and 0.87 for holes, against 0.92. Without silica, both were about twice as far off as predicting no change. Against internal photoemission, the conduction edges of insulators other than silica lay 0.5 eV too low on silicon, on average, and 0.5 eV too high on germanium. Barriers for holes were 0.7 eV too high on average, and Al₂O₃'s and HfO₂'s on silicon 0.9 to 2.3 eV too high. Nine of the alloy channels weren't compared, SiGe among them. The channel's gap, which the barrier for electrons subtracts, is unchecked, as are the density, the permittivity and the bonds.", "properties": {}}, "caveats": ["The potential feels no long-range field, and it sets where the ions near the interface end up, and so the interface's dipole. Melting eight pairs again in r²SCAN moved their mean barriers by up to 0.7 eV, and the standard errors leave that out.", "A stack has a gap if r²SCAN gives it over 0.3 eV at its one k-point. The others are averaged in, and the mean is unsound if they are the majority.", "By our own rule, a cell is partly crystallised if its cations' strongest Bragg peak is over half a perfect crystal's. Glassy ones have 0.15 to 0.4 of it, and some lie between.", "The hybrid's gaps of these glasses can miss those of real films by about 2 eV either way. Silica's is 9.9 eV against a measured 8.9 (Afanas'ev and Stesmans, 2000)."], "against_photoemission": "This very pair wasn't compared. In the check's Al₂O₃ on InP, the insulator's conduction edge over the channel's valence edge is within 0.1 eV of one group's measured value, and the barrier for holes is 1.08 eV above what follows from that group's gap of the insulator. Nitrogen moves the valence edge, and this design may miss by another amount.", "this_stack": {"electron_barrier_ev": 2.095, "hole_barrier_ev": 3.056, "r2scan_gap_at_one_k_point_ev": 1.518}, "mean_of_all_stacks": {"electron_barrier_ev": 2.608, "hole_barrier_ev": 2.542, "percent_with_a_gap": 90.0}, "partly_crystallised": false, "strongest_bragg_peak_of_the_cations": 0.273, "mean_atom_of_the_channel_faces": {"bonds_to_insulator_anions": 2.25, "bonds_to_insulator_cations": 0.375, "bonds_along_the_face": 0.0, "share_with_under_four_bonds": 0.062}, "largest_force_left_ev_angstrom": 0.059, "quench_ps": 13.8, "structure_from_learned_potential": {"lattice_angstrom": [[11.81, 0.0, 0.0], [0.0, 11.81, 0.0], [0.0, 0.0, 32.482]], "sites_fractional": [["In", 0.9889, 0.995, 0.4307], ["In", 0.269, 0.2713, 0.4456], ["In", 0.007, 0.5168, 0.4548], ["In", 0.1806, 0.7742, 0.487], ["In", 0.5092, 0.0086, 0.4397], ["In", 0.7242, 0.2507, 0.4596], ["In", 0.4851, 0.4867, 0.4637], ["In", 0.7616, 0.7402, 0.4561], ["P", 0.1252, 0.3873, 0.4096], ["P", 0.3746, 0.132, 0.4011], ["P", 0.1428, 0.8654, 0.4106], ["P", 0.367, 0.6297, 0.4186], ["P", 0.6219, 0.3841, 0.4112], ["P", 0.8654, 0.1485, 0.4065], ["P", 0.6323, 0.8622, 0.4081], ["P", 0.877, 0.6234, 0.4058], ["In", 0.0045, 0.2585, 0.3627], ["In", 0.2501, 0.9974, 0.3618], ["In", 0.0045, 0.7517, 0.3637], ["In", 0.2619, 0.5124, 0.3655], ["In", 0.5082, 0.2593, 0.3618], ["In", 0.7501, 0.0006, 0.3635], ["In", 0.4925, 0.7376, 0.367], ["In", 0.7489, 0.5005, 0.3633], ["P", 0.125, 0.125, 0.3181], ["P", 0.375, 0.375, 0.3181], ["P", 0.125, 0.625, 0.3181], ["P", 0.375, 0.875, 0.3181], ["P", 0.625, 0.125, 0.3181], ["P", 0.875, 0.375, 0.3181], ["P", 0.625, 0.625, 0.3181], ["P", 0.875, 0.875, 0.3181], ["In", 0.0, 0.0, 0.2727], ["In", 0.25, 0.25, 0.2727], ["In", 0.0, 0.5, 0.2727], ["In", 0.25, 0.75, 0.2727], ["In", 0.5, 0.0, 0.2727], ["In", 0.75, 0.25, 0.2727], ["In", 0.5, 0.5, 0.2727], ["In", 0.75, 0.75, 0.2727], ["P", 0.125, 0.375, 0.2272], ["P", 0.375, 0.125, 0.2272], ["P", 0.125, 0.875, 0.2272], ["P", 0.375, 0.625, 0.2272], ["P", 0.625, 0.375, 0.2272], ["P", 0.875, 0.125, 0.2272], ["P", 0.625, 0.875, 0.2272], ["P", 0.875, 0.625, 0.2272], ["In", 0.0, 0.25, 0.1818], ["In", 0.25, 0.0, 0.1818], ["In", 0.0, 0.75, 0.1818], ["In", 0.25, 0.5, 0.1818], ["In", 0.5, 0.25, 0.1818], ["In", 0.75, 0.0, 0.1818], ["In", 0.5, 0.75, 0.1818], ["In", 0.75, 0.5, 0.1818], ["P", 0.125, 0.125, 0.1363], ["P", 0.375, 0.375, 0.1363], ["P", 0.125, 0.625, 0.1363], ["P", 0.375, 0.875, 0.1363], ["P", 0.625, 0.125, 0.1363], ["P", 0.875, 0.375, 0.1363], ["P", 0.625, 0.625, 0.1363], ["P", 0.875, 0.875, 0.1363], ["In", 0.0054, 0.9916, 0.0891], ["In", 0.2577, 0.2449, 0.0936], ["In", 0.9948, 0.5073, 0.0912], ["In", 0.249, 0.7525, 0.09], ["In", 0.5053, 0.9956, 0.0916], ["In", 0.7568, 0.2444, 0.0902], ["In", 0.5084, 0.4937, 0.0884], ["In", 0.7587, 0.7422, 0.0935], ["P", 0.1329, 0.3808, 0.0521], ["P", 0.3823, 0.1242, 0.0488], ["P", 0.1313, 0.8715, 0.0394], ["P", 0.3905, 0.6382, 0.0469], ["P", 0.6423, 0.3708, 0.0416], ["P", 0.8716, 0.1114, 0.0433], ["P", 0.6486, 0.878, 0.0515], ["P", 0.8842, 0.6394, 0.0426], ["In", 0.0338, 0.2235, 0.0173], ["In", 0.2784, 0.996, 0.9986], ["In", 0.9828, 0.7872, 0.9894], ["In", 0.275, 0.4916, 0.0116], ["In", 0.5133, 0.2341, 0.0018], ["In", 0.7517, 0.979, 0.9918], ["In", 0.5228, 0.7662, 0.0049], ["In", 0.7555, 0.515, 0.0001], ["O", 0.4825, 0.6467, 0.8038], ["Al", 0.5239, 0.9498, 0.7827], ["Al", 0.2595, 0.7841, 0.8607], ["Al", 0.7837, 0.5648, 0.6059], ["Al", 0.605, 0.6441, 0.5341], ["O", 0.5612, 0.7776, 0.513], ["O", 0.9208, 0.018, 0.6995], ["Al", 0.6255, 0.8661, 0.5559], ["Al", 0.7396, 0.3246, 0.8666], ["Al", 0.2866, 0.0375, 0.5049], ["O", 0.483, 0.3388, 0.5656], ["Al", 0.3506, 0.1859, 0.907], ["Al", 0.7524, 0.6889, 0.6987], ["Al", 0.7303, 0.0605, 0.7757], ["O", 0.7941, 0.0476, 0.8732], ["Al", 0.9503, 0.6639, 0.531], ["Al", 0.7533, 0.8139, 0.7689], ["N", 0.9182, 0.6258, 0.5877], ["Al", 0.9517, 0.3668, 0.924], ["O", 0.3336, 0.0245, 0.6176], ["O", 0.239, 0.5064, 0.5143], ["Al", 0.4, 0.5168, 0.8013], ["Al", 0.2118, 0.4488, 0.5618], ["O", 0.1405, 0.0846, 0.5746], ["O", 0.6839, 0.6199, 0.9537], ["Al", 0.5246, 0.7027, 0.756], ["Al", 0.4196, 0.0517, 0.6607], ["Al", 0.7339, 0.7898, 0.6239], ["Al", 0.2378, 0.9065, 0.776], ["O", 0.6097, 0.683, 0.8846], ["O", 0.0733, 0.4424, 0.5827], ["O", 0.8729, 0.4665, 0.954], ["O", 0.795, 0.2479, 0.8239], ["Al", 0.4877, 0.3697, 0.8708], ["Al", 0.327, 0.1271, 0.8099], ["O", 0.6006, 0.2628, 0.8738], ["O", 0.4796, 0.562, 0.5251], ["Al", 0.8203, 0.2957, 0.6227], ["Al", 0.9381, 0.5808, 0.9271], ["O", 0.6659, 0.7008, 0.7453], ["O", 0.6127, 0.8445, 0.9519], ["Al", 0.288, 0.3535, 0.7473], ["O", 0.563, 0.9916, 0.8891], ["Al", 0.6314, 0.9528, 0.6895], ["O", 0.4865, 0.9242, 0.6773], ["O", 0.0993, 0.6572, 0.6331], ["Al", 0.0029, 0.5311, 0.6209], ["O", 0.2912, 0.5599, 0.5878], ["O", 0.3515, 0.3356, 0.8897], ["Al", 0.8931, 0.1634, 0.554], ["Al", 0.8545, 0.9005, 0.515], ["Al", 0.0839, 0.1448, 0.9371], ["O", 0.8169, 0.9397, 0.7922], ["Al", 0.759, 0.482, 0.5143], ["N", 0.8645, 0.7787, 0.7278], ["N", 0.0236, 0.3032, 0.8047], ["O", 0.028, 0.587, 0.7805], ["O", 0.4848, 0.9221, 0.562], ["O", 0.1488, 0.0672, 0.6694], ["O", 0.8004, 0.1613, 0.5107], ["N", 0.8566, 0.8728, 0.9511], ["Al", 0.401, 0.8215, 0.702], ["Al", 0.2297, 0.1573, 0.7024], ["O", 0.1835, 0.0906, 0.8227], ["Al", 0.5535, 0.1287, 0.8577], ["O", 0.6949, 0.8272, 0.6761], ["Al", 0.3878, 0.2782, 0.5341], ["Al", 0.0682, 0.0044, 0.7137], ["Al", 0.3284, 0.5811, 0.7138], ["O", 0.0266, 0.2729, 0.9541], ["O", 0.6026, 0.1237, 0.4732], ["Al", 0.2475, 0.6331, 0.6312], ["O", 0.1704, 0.9454, 0.5125], ["Al", 0.8975, 0.1553, 0.8603], ["Al", 0.1817, 0.7784, 0.6963], ["O", 0.0488, 0.6615, 0.4871], ["O", 0.0358, 0.483, 0.9034], ["O", 0.2373, 0.9276, 0.8761], ["N", 0.9132, 0.4918, 0.5105], ["O", 0.3975, 0.3327, 0.4831], ["O", 0.0505, 0.6498, 0.953], ["Al", 0.0101, 0.7663, 0.6048], ["Al", 0.7185, 0.7599, 0.9246], ["Al", 0.1547, 0.1978, 0.5408], ["Al", 0.8261, 0.137, 0.6925], ["N", 0.829, 0.1324, 0.61], ["Al", 0.9027, 0.6486, 0.7571], ["O", 0.2488, 0.3053, 0.5572], ["Al", 0.529, 0.7396, 0.8452], ["O", 0.6953, 0.081, 0.6741], ["Al", 0.6316, 0.5486, 0.9073], ["O", 0.3905, 0.9489, 0.4833], ["Al", 0.1618, 0.4249, 0.6881], ["O", 0.651, 0.9585, 0.7442], ["Al", 0.6801, 0.9549, 0.8529], ["O", 0.3644, 0.9903, 0.7897], ["Al", 0.3918, 0.9697, 0.8802], ["O", 0.2047, 0.1541, 0.9062], ["N", 0.4011, 0.1197, 0.8579], ["O", 0.6925, 0.5068, 0.5665], ["Al", 0.1869, 0.0158, 0.62], ["O", 0.1164, 0.8905, 0.6072], ["O", 0.6589, 0.7287, 0.5784], ["O", 0.1306, 0.0958, 0.9849], ["O", 0.03, 0.4562, 0.6701], ["O", 0.8666, 0.2782, 0.8937], ["O", 0.7089, 0.9421, 0.5193], ["Al", 0.3889, 0.3987, 0.9408], ["O", 0.9618, 0.8646, 0.852], ["O", 0.3749, 0.124, 0.5393], ["Al", 0.0368, 0.4298, 0.7744], ["O", 0.2065, 0.1587, 0.4909], ["O", 0.5085, 0.4664, 0.9137], ["Al", 0.8934, 0.9486, 0.8988], ["O", 0.8484, 0.4531, 0.6362], ["O", 0.2603, 0.5503, 0.8101], ["O", 0.8308, 0.707, 0.803], ["O", 0.2069, 0.674, 0.8874], ["O", 0.4225, 0.8975, 0.986], ["Al", 0.8857, 0.4284, 0.6924], ["O", 0.0821, 0.9323, 0.7692], ["O", 0.733, 0.6462, 0.6468], ["Al", 0.0756, 0.9392, 0.5552], ["O", 0.2643, 0.5224, 0.6698], ["O", 0.8553, 0.2786, 0.6772], ["O", 0.8398, 0.5645, 0.7156], ["N", 0.8886, 0.845, 0.6299], ["O", 0.4192, 0.4073, 0.9952], ["Al", 0.9709, 0.3865, 0.5459], ["O", 0.0638, 0.8605, 0.6917], ["Al", 0.1733, 0.6438, 0.7858], ["N", 0.3123, 0.748, 0.5264], ["O", 0.4847, 0.418, 0.8221], ["N", 0.0059, 0.0645, 0.8971], ["O", 0.4298, 0.2453, 0.9475], ["O", 0.2171, 0.7807, 0.8071], ["Al", 0.1489, 0.047, 0.8731], ["O", 0.8296, 0.7494, 0.5169], ["O", 0.032, 0.7877, 0.55], ["O", 0.8074, 0.1646, 0.7482], ["O", 0.6717, 0.2941, 0.6131], ["Al", 0.4277, 0.8406, 0.5195], ["O", 0.6067, 0.0761, 0.9758], ["O", 0.2594, 0.4927, 0.9467], ["O", 0.3652, 0.1098, 0.7041], ["O", 0.6041, 0.1194, 0.5627], ["O", 0.519, 0.1108, 0.6286], ["O", 0.3804, 0.4725, 0.7466], ["Al", 0.157, 0.5727, 0.9201], ["O", 0.2077, 0.6632, 0.7321], ["O", 0.12, 0.1315, 0.7402], ["Al", 0.6635, 0.1371, 0.6156], ["Al", 0.9139, 0.8668, 0.6851], ["O", 0.2458, 0.3035, 0.6949], ["O", 0.384, 0.0308, 0.9311], ["O", 0.1581, 0.4334, 0.7428], ["O", 0.4697, 0.8382, 0.7522], ["O", 0.8621, 0.321, 0.5716], ["O", 0.019, 0.2473, 0.5327], ["Al", 0.0897, 0.1717, 0.7925], ["O", 0.2684, 0.8775, 0.7234], ["O", 0.2958, 0.7502, 0.6615], ["O", 0.7198, 0.4632, 0.8787], ["Al", 0.8487, 0.9796, 0.6012], ["O", 0.2977, 0.2415, 0.7789], ["Al", 0.6747, 0.0854, 0.5179], ["O", 0.8828, 0.8955, 0.4626], ["Al", 0.5206, 0.9738, 0.95], ["Al", 0.6252, 0.3573, 0.5658], ["Al", 0.9649, 0.9456, 0.8046], ["O", 0.4451, 0.67, 0.7112], ["Al", 0.8807, 0.2713, 0.7802], ["O", 0.7579, 0.8439, 0.8778], ["Al", 0.4606, 0.063, 0.5796], ["O", 0.9111, 0.3878, 0.7458], ["O", 0.6818, 0.5907, 0.4895], ["Al", 0.8588, 0.7512, 0.8533], ["N", 0.9284, 0.9962, 0.5512], ["O", 0.9652, 0.0933, 0.813], ["Al", 0.3375, 0.6028, 0.5347], ["O", 0.7005, 0.9286, 0.6004], ["N", 0.6139, 0.0603, 0.8127], ["O", 0.6788, 0.3567, 0.5124], ["O", 0.8551, 0.6701, 0.8983], ["O", 0.4105, 0.8195, 0.863], ["O", 0.6094, 0.8417, 0.8159]]}, "structure_after_r2scan": {"lattice_angstrom": [[11.81, 0.0, 0.0], [0.0, 11.81, 0.0], [0.0, 0.0, 32.482]], "sites_fractional": [["In", 0.9854, 0.9949, 0.4338], ["In", 0.2605, 0.2699, 0.4458], ["In", 0.9947, 0.5142, 0.455], ["In", 0.1636, 0.773, 0.4885], ["In", 0.498, 0.0067, 0.4398], ["In", 0.7158, 0.2494, 0.4592], ["In", 0.4787, 0.4836, 0.4644], ["In", 0.7508, 0.7393, 0.4555], ["P", 0.1182, 0.3879, 0.4098], ["P", 0.3667, 0.1317, 0.4007], ["P", 0.135, 0.863, 0.4117], ["P", 0.3636, 0.6279, 0.419], ["P", 0.6159, 0.3837, 0.4112], ["P", 0.8624, 0.1466, 0.4076], ["P", 0.6241, 0.8623, 0.4081], ["P", 0.8689, 0.6233, 0.4056], ["In", 0.0014, 0.255, 0.3631], ["In", 0.2447, 0.9926, 0.3622], ["In", 0.0007, 0.749, 0.364], ["In", 0.2592, 0.5105, 0.3661], ["In", 0.5049, 0.2563, 0.3621], ["In", 0.7477, 0.9981, 0.3644], ["In", 0.4884, 0.7344, 0.3668], ["In", 0.745, 0.497, 0.363], ["P", 0.125, 0.125, 0.3181], ["P", 0.375, 0.375, 0.3181], ["P", 0.125, 0.625, 0.3181], ["P", 0.375, 0.875, 0.3181], ["P", 0.625, 0.125, 0.3181], ["P", 0.875, 0.375, 0.3181], ["P", 0.625, 0.625, 0.3181], ["P", 0.875, 0.875, 0.3181], ["In", 0.0, 0.0, 0.2727], ["In", 0.25, 0.25, 0.2727], ["In", 0.0, 0.5, 0.2727], ["In", 0.25, 0.75, 0.2727], ["In", 0.5, 0.0, 0.2727], ["In", 0.75, 0.25, 0.2727], ["In", 0.5, 0.5, 0.2727], ["In", 0.75, 0.75, 0.2727], ["P", 0.125, 0.375, 0.2272], ["P", 0.375, 0.125, 0.2272], ["P", 0.125, 0.875, 0.2272], ["P", 0.375, 0.625, 0.2272], ["P", 0.625, 0.375, 0.2272], ["P", 0.875, 0.125, 0.2272], ["P", 0.625, 0.875, 0.2272], ["P", 0.875, 0.625, 0.2272], ["In", 0.0, 0.25, 0.1818], ["In", 0.25, 0.0, 0.1818], ["In", 0.0, 0.75, 0.1818], ["In", 0.25, 0.5, 0.1818], ["In", 0.5, 0.25, 0.1818], ["In", 0.75, 0.0, 0.1818], ["In", 0.5, 0.75, 0.1818], ["In", 0.75, 0.5, 0.1818], ["P", 0.125, 0.125, 0.1363], ["P", 0.375, 0.375, 0.1363], ["P", 0.125, 0.625, 0.1363], ["P", 0.375, 0.875, 0.1363], ["P", 0.625, 0.125, 0.1363], ["P", 0.875, 0.375, 0.1363], ["P", 0.625, 0.625, 0.1363], ["P", 0.875, 0.875, 0.1363], ["In", 0.0035, 0.9922, 0.0886], ["In", 0.2551, 0.2468, 0.0935], ["In", 0.9929, 0.5082, 0.0913], ["In", 0.2463, 0.7541, 0.0899], ["In", 0.5028, 0.9974, 0.0915], ["In", 0.755, 0.2452, 0.0902], ["In", 0.5068, 0.4936, 0.089], ["In", 0.757, 0.7437, 0.0933], ["P", 0.128, 0.3802, 0.0514], ["P", 0.3753, 0.1218, 0.0484], ["P", 0.1262, 0.8699, 0.0382], ["P", 0.3877, 0.6374, 0.0472], ["P", 0.6356, 0.3681, 0.0413], ["P", 0.8655, 0.1091, 0.043], ["P", 0.6435, 0.8775, 0.0512], ["P", 0.8793, 0.6378, 0.0418], ["In", 0.0269, 0.2233, 0.0174], ["In", 0.2716, 0.9957, 0.9969], ["In", 0.9731, 0.7847, 0.9892], ["In", 0.2699, 0.4931, 0.0119], ["In", 0.5026, 0.2339, 0.0013], ["In", 0.7422, 0.9778, 0.991], ["In", 0.5171, 0.765, 0.0048], ["In", 0.7467, 0.5138, 0.0005], ["O", 0.4642, 0.6438, 0.8039], ["Al", 0.5071, 0.9461, 0.7832], ["Al", 0.244, 0.7809, 0.8607], ["Al", 0.7677, 0.5629, 0.606], ["Al", 0.5897, 0.6438, 0.5337], ["O", 0.5468, 0.777, 0.512], ["O", 0.9045, 0.0166, 0.6994], ["Al", 0.6105, 0.8651, 0.5551], ["Al", 0.7244, 0.3195, 0.8667], ["Al", 0.2724, 0.0368, 0.5052], ["O", 0.4658, 0.3404, 0.5669], ["Al", 0.3347, 0.1836, 0.907], ["Al", 0.7348, 0.6872, 0.6984], ["Al", 0.7132, 0.0577, 0.7761], ["O", 0.7791, 0.0423, 0.8732], ["Al", 0.9342, 0.6637, 0.5311], ["Al", 0.7345, 0.8113, 0.7689], ["N", 0.9021, 0.6241, 0.5874], ["Al", 0.9377, 0.363, 0.9238], ["O", 0.3177, 0.0223, 0.6173], ["O", 0.2234, 0.5058, 0.5144], ["Al", 0.3819, 0.5138, 0.8015], ["Al", 0.1966, 0.4481, 0.562], ["O", 0.1243, 0.0852, 0.5751], ["O", 0.6724, 0.6171, 0.9533], ["Al", 0.5067, 0.6994, 0.756], ["Al", 0.4029, 0.0488, 0.6606], ["Al", 0.7169, 0.7885, 0.6236], ["Al", 0.2202, 0.9034, 0.7765], ["O", 0.594, 0.6778, 0.8843], ["O", 0.0578, 0.4408, 0.5824], ["O", 0.8595, 0.4634, 0.9533], ["O", 0.7779, 0.2431, 0.8239], ["Al", 0.4736, 0.3669, 0.8708], ["Al", 0.3106, 0.1242, 0.8101], ["O", 0.5848, 0.2585, 0.8736], ["O", 0.4652, 0.5608, 0.5255], ["Al", 0.8041, 0.2939, 0.6227], ["Al", 0.925, 0.5774, 0.9266], ["O", 0.6476, 0.6984, 0.7449], ["O", 0.6018, 0.8413, 0.951], ["Al", 0.27, 0.3504, 0.7474], ["O", 0.5472, 0.9874, 0.889], ["Al", 0.6142, 0.9507, 0.6897], ["O", 0.4691, 0.9214, 0.6774], ["O", 0.0828, 0.6552, 0.6326], ["Al", 0.9869, 0.5295, 0.6206], ["O", 0.2758, 0.5591, 0.5879], ["O", 0.3376, 0.3326, 0.8896], ["Al", 0.8778, 0.1622, 0.5543], ["Al", 0.8378, 0.9022, 0.5142], ["Al", 0.0691, 0.1408, 0.9374], ["O", 0.7992, 0.9363, 0.7925], ["Al", 0.7428, 0.4795, 0.5142], ["N", 0.8462, 0.7766, 0.7276], ["N", 0.0052, 0.3, 0.8045], ["O", 0.0094, 0.5844, 0.7805], ["O", 0.4696, 0.9205, 0.5614], ["O", 0.1332, 0.0642, 0.67], ["O", 0.7856, 0.1606, 0.511], ["N", 0.8453, 0.8681, 0.9504], ["Al", 0.3836, 0.8192, 0.7025], ["Al", 0.2134, 0.1542, 0.7032], ["O", 0.167, 0.0897, 0.8229], ["Al", 0.537, 0.1241, 0.8579], ["O", 0.6772, 0.8256, 0.6756], ["Al", 0.3735, 0.2776, 0.5349], ["Al", 0.0515, 0.0016, 0.714], ["Al", 0.3093, 0.5783, 0.7145], ["O", 0.0118, 0.2692, 0.9541], ["O", 0.5908, 0.1244, 0.4722], ["Al", 0.2312, 0.6314, 0.6316], ["O", 0.1543, 0.9457, 0.5127], ["Al", 0.8822, 0.1502, 0.8607], ["Al", 0.1643, 0.7763, 0.6969], ["O", 0.0317, 0.6607, 0.487], ["O", 0.0227, 0.4789, 0.9032], ["O", 0.2212, 0.9242, 0.8761], ["N", 0.8971, 0.489, 0.51], ["O", 0.3872, 0.331, 0.4839], ["O", 0.0373, 0.6471, 0.952], ["Al", 0.9943, 0.7647, 0.6048], ["Al", 0.7053, 0.7556, 0.9243], ["Al", 0.1391, 0.1967, 0.5405], ["Al", 0.809, 0.1349, 0.693], ["N", 0.8124, 0.1306, 0.6095], ["Al", 0.8842, 0.6462, 0.7567], ["O", 0.2331, 0.3047, 0.5565], ["Al", 0.5132, 0.7354, 0.8452], ["O", 0.6793, 0.0782, 0.674], ["Al", 0.6181, 0.5447, 0.9074], ["O", 0.3761, 0.949, 0.483], ["Al", 0.144, 0.4218, 0.688], ["O", 0.6344, 0.9555, 0.7443], ["Al", 0.6649, 0.9504, 0.8527], ["O", 0.3468, 0.9866, 0.7902], ["Al", 0.376, 0.9657, 0.8805], ["O", 0.1891, 0.1507, 0.9061], ["N", 0.3847, 0.1157, 0.8582], ["O", 0.6773, 0.5055, 0.5664], ["Al", 0.1709, 0.0148, 0.6202], ["O", 0.0994, 0.8905, 0.6073], ["O", 0.6412, 0.7275, 0.578], ["O", 0.1205, 0.0942, 0.985], ["O", 0.0127, 0.4538, 0.6697], ["O", 0.8513, 0.2737, 0.8938], ["O", 0.6921, 0.9429, 0.5183], ["Al", 0.3749, 0.3953, 0.9407], ["O", 0.9455, 0.86, 0.8516], ["O", 0.36, 0.1234, 0.5397], ["Al", 0.0186, 0.4269, 0.7746], ["O", 0.1928, 0.1575, 0.4905], ["O", 0.4949, 0.4624, 0.9137], ["Al", 0.8795, 0.944, 0.8987], ["O", 0.8302, 0.4512, 0.6363], ["O", 0.2419, 0.5465, 0.8098], ["O", 0.8129, 0.7037, 0.8027], ["O", 0.1943, 0.6702, 0.8877], ["O", 0.4157, 0.8954, 0.9866], ["Al", 0.8682, 0.4264, 0.6923], ["O", 0.0648, 0.9294, 0.7693], ["O", 0.716, 0.6448, 0.6464], ["Al", 0.0593, 0.9389, 0.5556], ["O", 0.2459, 0.5207, 0.6702], ["O", 0.8381, 0.276, 0.6771], ["O", 0.8222, 0.5626, 0.7151], ["N", 0.872, 0.8425, 0.6298], ["O", 0.4102, 0.4047, 0.9944], ["Al", 0.9556, 0.3843, 0.5456], ["O", 0.0463, 0.8577, 0.6921], ["Al", 0.1546, 0.6408, 0.7861], ["N", 0.2981, 0.7466, 0.5259], ["O", 0.468, 0.4161, 0.8223], ["N", 0.9907, 0.0607, 0.8972], ["O", 0.4129, 0.2407, 0.9478], ["O", 0.1997, 0.7774, 0.8073], ["Al", 0.1332, 0.0438, 0.8731], ["O", 0.8147, 0.7507, 0.5166], ["O", 0.0183, 0.786, 0.5501], ["O", 0.79, 0.1616, 0.7484], ["O", 0.6555, 0.2924, 0.613], ["Al", 0.4131, 0.8393, 0.5187], ["O", 0.5966, 0.0743, 0.9743], ["O", 0.2472, 0.4898, 0.947], ["O", 0.3492, 0.1076, 0.7039], ["O", 0.5874, 0.1189, 0.5624], ["O", 0.5037, 0.1069, 0.6287], ["O", 0.3621, 0.4692, 0.7469], ["Al", 0.1438, 0.5684, 0.9202], ["O", 0.1885, 0.6606, 0.7324], ["O", 0.1034, 0.1282, 0.7408], ["Al", 0.6478, 0.1353, 0.6156], ["Al", 0.8963, 0.8649, 0.6851], ["O", 0.228, 0.3003, 0.6951], ["O", 0.369, 0.0254, 0.9315], ["O", 0.1395, 0.4297, 0.7428], ["O", 0.4533, 0.8356, 0.7525], ["O", 0.8482, 0.3191, 0.572], ["O", 0.0035, 0.2457, 0.5319], ["Al", 0.0709, 0.1686, 0.793], ["O", 0.2512, 0.8748, 0.724], ["O", 0.2781, 0.7488, 0.6619], ["O", 0.7038, 0.4582, 0.8781], ["Al", 0.8334, 0.9777, 0.6012], ["O", 0.2844, 0.2384, 0.7787], ["Al", 0.6587, 0.0866, 0.5177], ["O", 0.8687, 0.8974, 0.4619], ["Al", 0.5097, 0.9704, 0.9495], ["Al", 0.6081, 0.3573, 0.5662], ["Al", 0.9475, 0.9418, 0.8045], ["O", 0.4255, 0.6674, 0.7117], ["Al", 0.8629, 0.2689, 0.7802], ["O", 0.7422, 0.8392, 0.8776], ["Al", 0.4451, 0.0604, 0.5798], ["O", 0.8928, 0.3854, 0.7458], ["O", 0.667, 0.5892, 0.4892], ["Al", 0.8423, 0.7471, 0.8529], ["N", 0.9124, 0.9953, 0.551], ["O", 0.9485, 0.0889, 0.8135], ["Al", 0.323, 0.6013, 0.5345], ["O", 0.6856, 0.9267, 0.5994], ["N", 0.5966, 0.0561, 0.8128], ["O", 0.6601, 0.3556, 0.5124], ["O", 0.8406, 0.6656, 0.8977], ["O", 0.3949, 0.8161, 0.8628], ["O", 0.594, 0.8368, 0.8157]]}, "definitions": "The barrier for holes is the channel's valence edge less the insulator's, and that for electrons is the insulator's conduction edge less the channel's. By our own rule, the glass's valence edge passes over one filled level for every 20 anions, which in oxides usually puts it 0.2 to 0.7 eV under the highest, and with nitrogen can put it further. Its conduction edge passes over up to as many empty levels that are spread over fewer than ten atoms.", "run_times": ["r²SCAN and HSE06 on the channel's crystal in our DFT code (8 atoms): 28 s on 16 vCPUs (AMD EPYC).", "melt, quench and vibrations of the glass with PET-MAD, 6 runs (124 atoms): 1,336 to 3,092 s each on 4 vCPUs (AMD EPYC, Intel Xeon).", "r²SCAN relaxation of the glass in our DFT code, 6 runs (124 atoms): 96 to 401 s each on 16 vCPUs (AMD EPYC, Intel Xeon).", "levels of the glass in our DFT code, once with HSE06 and twice with dielectric-dependent PBE0, 6 runs (124 atoms): 102 to 258 s each on 16 vCPUs (AMD EPYC, Intel Xeon).", "melt and quench of the insulator on the channel with PET-MAD, 10 runs (274 atoms): 661 to 2,540 s each on 16 vCPUs (AMD EPYC, Intel Xeon).", "r²SCAN relaxation of the stack in our DFT code, 10 runs (274 atoms): 123 to 276 s each on 16 vCPUs (AMD EPYC, Intel Xeon)."]}